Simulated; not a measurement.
{"formula": "YNiIr2Al4", "space_group": "R-3m", "property": "Bader charges", "method": {"name": "r²SCAN, with Bader's analysis of the density", "program": "our DFT code", "known_error": "In our tests on over 100 crystals, our DFT code's and VASP's mean charges of an element differed by 0.01 e in the median, and by about 0.3 e at most, in perchlorates, where our DFT code's match a calculation with all the electrons."}, "notes": ["Sites are numbered by element in the order of the structure's list, and are given only where an element's atoms differ by 0.05 e or more.", "A Bader charge is not an oxidation state: in a salt it's usually smaller, and in an alloy it also counts how the atoms share the space.", "Our own script averages the atoms' charges, and gives any maximum of the density on a bond between two like atoms of a non-metal or metalloid to those atoms.", "Electrons between the atoms, as in an electride, count as an atom's unless the density has a maximum there.", "The values leave out spin–orbit coupling."], "structure": {"cell": {"a": 4.167, "c": 25.672}, "sites": [["Y", "3a", 0, 0, 0], ["Ni", "3b", 0, 0, 0.5], ["Ir", "6c", 0, 0, 0.2332], ["Al", "6c", 0, 0, 0.1338], ["Al", "6c", 0, 0, 0.4058]], "relaxed_in": "r²SCAN", "starting_structure": "a calculated one from the Alexandria database"}, "values": {"mean_charges_e": {"Y": 1.61, "Ni": -0.94, "Ir": -3.7, "Al": 1.68}, "charges_of_unlike_sites_e": {"Al1": 2.11, "Al2": 1.25}, "mean_basin_volumes_Å3": {"Y": 17.0, "Ni": 14.4, "Ir": 32.2, "Al": 8.2}}, "ground_state": {"method": "r²SCAN", "program": "our DFT code", "energy_above_hull_meV_per_atom": 98, "magnetic_order": "none"}, "run_times": {"this_property": ["Our DFT code, r²SCAN single point with Bader charges (8 atoms, 722 k-points): 21 s on 4 vCPUs (Intel Xeon)."]}}